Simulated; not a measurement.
{"defect": "Al in place of Ti", "place": "in the electrode's outer plane at interface 1", "stack": "monoclinic HfO₂(001) between TiN(111) electrodes", "series": ["The electrode's outermost Ti site at interface 1, in a stack of monoclinic HfO₂(001) between TiN(111) electrodes, by what takes it", "Al in place of Ti, in a stack of monoclinic HfO₂(001) between TiN(111) electrodes, by its depth"], "model": "The clean cell has 356 atoms and an area of 159 Å², with sides of 15.3 and 10.4 Å. It repeats the electrode and the oxide with no vacuum, so it's a shorted capacitor with two interfaces, whose outer planes of metal are 18.3 Å apart. The electrode is 7 atomic planes of rock-salt TiN(111), ending in Ti. It's strained by +2.5% and 0.0% in the plane, to fit the oxide, which has r²SCAN's lattice. The oxide has its exact formula, with no further oxygen for the electrode. From interface 1 to 2, its planes of 12 cations have 12, 24, 24, 24, 24, 24 and 12 O atoms before, between and after them. The learned potential PET-MAD annealed its faces from 2200 K, with springs that kept the electrode whole and the layers from mixing. r²SCAN took the lowest of 3 such stacks, tried 28 local disturbances on it (none of the last round lowered it by over 0.06 eV), and relaxed its atoms and period. It is one model, and a real interface has many structures.", "method": "Plane-wave PAW DFT, with waves that fade out about a cutoff of 510 eV and end at 561, a shifted 2×2×1 k-mesh and 0.2 eV of Gaussian smearing, extrapolated to none. The meta-GGA r²SCAN relaxed all the atoms. The screened hybrid HSE06, the meta-GGA LAK and the GGA PBEsol are single points on its structures. Each functional's last run had a search for lower electronic states, and a free spin unless a note says otherwise. A hybrid gives the oxide the widest gap of these, and is the least suited to the metal. The learned potential PET-MAD relaxed 12 starts at this site. r²SCAN relaxed 2 of the resulting forms. Before r²SCAN's lowest form was chosen, another learned potential relaxed 64 distortions of the best so far, and r²SCAN relaxed 3 of the new forms that it gave. The lattice is the clean stack's. Every formation energy includes r²SCAN's step to a 4×4×1 mesh, which is −0.01 eV. The oxide's band edges are its bulk's in the same functional, lined up by the potential at its inner atoms. The cell is neutral, so any charge on the defect comes from the electrodes, whose Fermi level sets it. Every value is for this cell's 6.3 × 10¹³ defects per cm², with no correction to a lone defect. Inside the oxide that density favours smaller charges, lowers a positive defect's levels and raises a negative one's. No value has vibrations or temperature.", "known_errors": "Against 10 measured barriers for electrons, in stacks with stoichiometric interfaces, HSE06 was 1.34 eV off on average (42% of their size), mostly too low. That failed our check, as it did no better between like cases than predicting no change. Against 8 measured barriers for electrons, in stacks with oxidised interfaces, HSE06 was 0.80 eV off on average (25% of their size), mostly too low. That failed our check, as it did no better between like cases than predicting no change. A defect's shift of the barrier had the measured sign in 9 of 9 cases in HSE06, as a median over sites, though 7 of those medians were under 0.1 eV. No formation energy or size of a shift was checked. Where this model's barriers differ from a real gate's, a defect inside the oxide can take another charge there, and its energy differs by about its charge times that. In r²SCAN, doubling the cell's area (at one k-point) lowered the formation energies of charged defects inside the oxide by 0.07 to 0.21 eV in HfO₂ (four cases, averaging 3.5% of their mean size) and by 0.4 to 0.5 eV in SiO₂ (three, 23%). It moved two in amorphous Al₂O₃ by −0.1 and +0.7 eV, the second of which had rebuilt the small cell's glass, and two at an interface by up to 0.06 eV. A harder search, from other random starts, agreed within 0.02 eV in 22 of 23 sampled cases, and lowered one O vacancy in a glass by 1.4 eV (23%). Both used only PET-MAD. Further starts from another learned potential lowered 5 of 50 cases by over 0.1 eV, by a median of 0.4 eV (19%) and up to 4.8, and the method says whether this case had those. No search annealed, so a lower form can still be missed, above all in a glass.", "notes": ["In PBEsol the oxide's inner atoms hold a little charge at the Fermi level, in the tails of the electrode's states or in states of their own.", "In HSE06 the spins of far atoms differ from the clean stack's, which adds noise to that energy."], "conventions": "A formation energy exchanges atoms with fcc Al and hcp Ti. A solid element has its r²SCAN structure and no spin, and a hybrid's energy for a metal is a doubtful zero. Edges and peaks count from the Fermi level, and the near atoms' places from the defect, with z rising through the oxide from interface 1 to 2. The barrier runs from the Fermi level to the oxide's conduction edge. The bands' shift fades towards a far electrode because the two are shorted. The barrier's shift follows that of the bands back to the nearer interface, and a positive one raises the electrode's effective work function.", "the_site_in_the_clean_stack_in_r²SCAN": [{"atom": "Ti139", "bonds_angstrom": ["N 2.03", "N 2.03", "O 2.10", "N 2.10", "Hf 2.96"], "bader_charge": 1.13}], "formation_energy_eV": {"HSE06": 1.34, "LAK": 1.21, "r²SCAN": 1.32, "PBEsol": 1.43}, "electron_barrier_of_the_clean_interface_eV": {"HSE06": 0.73, "LAK": 0.58, "r²SCAN": 0.5, "PBEsol": 0.34}, "shift_of_that_barrier_eV": {"HSE06": -0.01, "LAK": -0.01, "r²SCAN": -0.01, "PBEsol": -0.01}, "agreement_of_the_functionals": {"formation_energy": "the same sign in all, with a spread of 0.22 eV, or 17% of its mean size", "shift_of_the_barrier": "within 0.02 eV of zero in all, with a spread of 0.00 eV"}, "relaxed_structure": {"r²SCAN": {"bonds_angstrom": {"Al357": {"N119": 1.99, "N118": 2.02, "O141": 2.07, "N114": 2.09, "Hf162": 2.87}}, "largest_move_of_a_host_atom_angstrom": {"within 5 Å": 0.12, "beyond": 0.03}, "near_atoms_angstrom": {"Al357": [0.0, 0.0, 0.0], "N119": [-0.03, 1.7, -1.04], "N118": [1.48, -0.81, -1.11], "O141": [1.41, 0.9, 1.21], "N114": [-1.54, -0.83, -1.14], "Hf162": [-0.31, -0.85, 2.73], "Ti96": [-0.04, -1.73, -2.35], "Ti97": [-1.56, 0.89, -2.32], "Ti134": [-1.55, -2.49, 0.11], "Ti100": [1.54, 0.87, -2.35], "Ti138": [1.52, -2.58, -0.07], "Ti140": [1.58, 2.59, -0.06], "Ti136": [-1.53, 2.66, 0.12], "Ti123": [3.07, -0.05, 0.0], "Ti135": [-3.11, 0.03, -0.04], "O150": [-1.35, -2.44, 2.12], "N117": [-0.05, -3.39, -1.11]}}}, "other_minima_without_the_electronic_search": {"r²SCAN": [{"eV_higher": 0.45, "bonded_to": "three N and one O"}, {"eV_higher": 0.91, "bonded_to": "three N and one O"}, {"eV_higher": 1.1, "bonded_to": "three N and one O"}]}, "electrons": {"HSE06": {"oxide_edges_nearest_the_defect_in_the_clean_stack_eV": {"valence": -4.95, "conduction": 0.73}, "bader_charges": {"Al357": 1.32, "N119": -2.05, "N118": -2.04, "O141": -1.53, "N114": -2.05, "Hf162": 2.39}, "their_changes_from_the_clean_stack": {"N119": -0.11, "N118": -0.11, "O141": -0.06, "N114": -0.09, "Hf162": 0.15}, "spin_on_the_near_atoms_muB": 0.19, "shift_of_the_oxide's_bands_eV_by_distance_from_that_interface": {"4 Å": -0.01, "7 Å": -0.01, "9 Å": -0.01, "12 Å": 0.0, "14 Å": 0.0}}, "LAK": {"oxide_edges_nearest_the_defect_in_the_clean_stack_eV": {"valence": -4.22, "conduction": 0.58}, "bader_charges": {"Al357": 1.21, "N119": -2.06, "N118": -2.06, "O141": -1.51, "N114": -2.06, "Hf162": 2.41}, "their_changes_from_the_clean_stack": {"N119": -0.1, "N118": -0.09, "O141": -0.06, "N114": -0.08, "Hf162": 0.21}, "spin_on_the_near_atoms_muB": 0.01, "shift_of_the_oxide's_bands_eV_by_distance_from_that_interface": {"4 Å": -0.01, "7 Å": -0.01, "9 Å": 0.0, "12 Å": 0.0, "14 Å": 0.0}}, "r²SCAN": {"oxide_edges_nearest_the_defect_in_the_clean_stack_eV": {"valence": -4.09, "conduction": 0.5}, "bader_charges": {"Al357": 1.34, "N119": -2.02, "N118": -2.0, "O141": -1.5, "N114": -2.01, "Hf162": 2.33}, "their_changes_from_the_clean_stack": {"N119": -0.13, "N118": -0.12, "O141": -0.07, "N114": -0.1, "Hf162": 0.16}, "spin_on_the_near_atoms_muB": 0.02, "shift_of_the_oxide's_bands_eV_by_distance_from_that_interface": {"4 Å": -0.01, "7 Å": -0.01, "9 Å": -0.01, "12 Å": 0.0, "14 Å": 0.0}}, "PBEsol": {"oxide_edges_nearest_the_defect_in_the_clean_stack_eV": {"valence": -3.63, "conduction": 0.34}, "bader_charges": {"Al357": 1.39, "N119": -1.92, "N118": -1.91, "O141": -1.45, "N114": -1.92, "Hf162": 2.21}, "their_changes_from_the_clean_stack": {"N119": -0.14, "N118": -0.13, "O141": -0.07, "N114": -0.1, "Hf162": 0.13}, "spin_on_the_near_atoms_muB": 0.0, "shift_of_the_oxide's_bands_eV_by_distance_from_that_interface": {"4 Å": -0.01, "7 Å": -0.01, "9 Å": -0.01, "12 Å": 0.0, "14 Å": 0.0}}}, "run_times": ["search of the defect's forms with the learned potential PET-MAD (356 atoms): 159 s on 16 vCPUs (Intel Xeon).", "relaxation with r²SCAN, 5 runs (356 atoms): 173 to 2,127 s each on 32 vCPUs (AMD EPYC).", "single point with r²SCAN, 2 runs (356 atoms): 2,868 to 2,931 s each on 32 vCPUs (AMD EPYC).", "relaxations with a learned potential, and not DFT (356 atoms): 12 s on one shared H100.", "run in the DFT code that needed a larger machine (356 atoms): 2,437 s on 32 vCPUs (AMD EPYC).", "relaxation with r²SCAN (356 atoms): 108 s on one H200.", "single point with r²SCAN (356 atoms): 140 s on one H200.", "single point with r²SCAN (356 atoms): 126 s on one H100.", "single point with HSE06, 2 runs (356 atoms): 1,849 to 3,213 s each on one H200.", "single point with LAK, 2 runs (356 atoms): 2,475 to 3,915 s each on 32 vCPUs (AMD EPYC).", "single point with PBEsol, 2 runs (356 atoms): 675 to 934 s each on 32 vCPUs (AMD EPYC)."]}